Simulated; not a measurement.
{"formula": "SbP5O14", "space_group": "Pnma", "property": "point defect", "of": {"defect": "Te on Sb's site"}, "method": {"name": "r²SCAN supercell at one k-point, searched from several starting structures in PBEsol, corrected for its size, and set against HSE06's band edges", "program": "VASP 6.6.1, with our DFT code for the band edges and the permittivity, and pydefect 0.10.1 for the correction"}, "notes": ["Charges from +1 to −3 were calculated, in a supercell of 80 atoms whose images lie 8.7 Å apart. There, at one mean-value k-point, away from Γ, VASP relaxed 20 defect structures with PBEsol, and then, with r²SCAN, the best at each charge that the defect held. A relaxation stops, often at its first step in the second functional, once it is predicted to gain under 4 meV more in the first or 8 meV in the second, and that gain is counted. One that runs out of steps may have up to 50 meV left. The size correction (after Kumagai and Oba) uses a static permittivity of 11 to 21 by axis.", "The band edges are HSE06's, by our DFT code, 6.3 eV apart. Aligned by the mean electrostatic potential, HSE06's valence-band top lies 0.61 eV below r²SCAN's, and its conduction-band bottom 0.30 eV above r²SCAN's, whose gap is 5.41 eV with the supercell's settings. These values leave out spin–orbit coupling, which narrows the ground state's gap by 0.14 eV. Unless it is said below, a deep level stays put while those edges move, so its depth changes by that edge's shift.", "Only the nearest neighbours are listed, so longer bonds may be left out.", "The remaining notes are on the crystal's structure and ground state.", "The gap in r²SCAN is typically 20 to 30% too narrow, by our tests.", "With spin–orbit coupling a gap in r²SCAN is usually too narrow, so it needn't be nearer the real one than the gap without."], "caution": "Some of these results are doubtful; see the notes after them.", "values": {"stable_charges": null, "transition_levels": null, "formation_energy_with_fermi_level_at_valence_band_top_eV": null, "formation_energy_with_fermi_level_in_mid_gap_eV": null}, "structure": {"cell": {"a": 8.739, "b": 12.884, "c": 9.117}, "sites": [["Sb", "4c", 0.0207, 0.25, 0.083], ["P", "4c", 0.435, 0.25, 0.0056], ["P", "8d", 0.0029, 0.582, 0.2999], ["P", "8d", 0.248, 0.5652, 0.7721], ["O", "4c", 0.2768, 0.25, 0.9492], ["O", "4c", 0.4707, 0.25, 0.165], ["O", "8d", 0.0059, 0.6305, 0.156], ["O", "8d", 0.0296, 0.1536, 0.5641], ["O", "8d", 0.1248, 0.5026, 0.6755], ["O", "8d", 0.1511, 0.1161, 0.1617], ["O", "8d", 0.1559, 0.526, 0.3491], ["O", "8d", 0.1737, 0.6259, 0.8893]], "relaxed_in": "r²SCAN", "starting_structure": "a guess, made by putting other elements into another crystal's structure, and relaxing or resizing it with learned potentials"}, "ground_state": {"method": "r²SCAN", "program": "our DFT code", "energy_above_hull_meV_per_atom": 0, "magnetic_order": "none"}, "notes_on_the_results": {"notes": ["The defect's levels aren't settled, since at a charge of −3 the whole cell rearranged. Started from the same rearrangement, the perfect supercell gains nothing that matters in PBEsol, so the rearrangement is the defect's own, and reaches too far for this cell.", "The study goes on without counting those runs of the defect, so none of the numbers below is settled. As the Fermi level rises through the gap, the defect's charge goes from +1 to 0, then −1, then −2, then −3. (+1/0) lies 3.35 eV above the valence-band top and 2.98 eV below the conduction-band bottom. (0/−1) lies 3.79 eV above the valence-band top and 2.53 eV below the conduction-band bottom. (−1/−2) lies 5.04 eV above the valence-band top and 1.29 eV below the conduction-band bottom. (−2/−3) lies 5.91 eV above the valence-band top and 0.41 eV below the conduction-band bottom. A missing state could only deepen the donor level.", "At a charge of +1, it has 6 O at 2.04 to 2.39 Å, where Sb had 6 O at 2.19 to 2.55 Å. At a charge of 0, with one unpaired electron and 72% of the atoms' spin on one Te, it has 6 O at 2.23 to 2.60 Å, where Sb had 6 O at 2.19 to 2.55 Å. At a charge of −1, it has 4 O at 2.20 to 2.31 Å, where Sb had 6 O at 2.19 to 2.55 Å (of which 2 O are now 2.90 to 3.24 Å away), and lies 0.4 Å off the site, and 2 O atoms have moved 1.5 to 1.6 Å off their sites. At a charge of −2, with one unpaired electron and 78% of the atoms' spin on one Sb, it has 4 O at 2.20 to 2.30 Å, where Sb had 6 O at 2.19 to 2.55 Å (of which 2 O are now 3.24 to 3.78 Å away), and lies 0.6 Å off the site, and 2 O atoms have moved 1.6 to 1.7 Å off their sites. At a charge of −3, it has 5 O at 2.26 to 2.72 Å, where Sb had 6 O at 2.19 to 2.55 Å (of which 2 O are now 3.34 to 3.61 Å away), and lies 0.4 Å off the site, and 4 O atoms have moved 1.3 to 1.5 Å off their sites.", "Formation energy, not settled: 0.92 eV with the Fermi level in mid-gap (−2.24 eV at the valence-band top and −3.12 eV at the conduction-band bottom), under the conditions of growth that favour the defect most, with chemical potentials, counted from the elements at 0 K, of 0.00 eV for Te and −1.92 eV for Sb, in equilibrium with elemental Te, solid P₂O₅ from the Materials Project and solid P₂TeO₇ from our own calculations. Where the energy is below zero, the defect would form until it had moved the Fermi level.", "At a charge of 0 the defect can capture a hole from the valence-band top, which frees 3.35 eV. Its luminescence isn't settled, since its levels aren't, so these numbers are only for information. The atoms then move, by 5.5 amu^½ Å in mass-weighted distance, and give 1.65 eV to phonons, so the emission peaks at 1.70 eV. Of that relaxation, 0.49 eV is the correction for the cell's size, mostly for the ions' polarisation beyond it. The motion and its forces are only those within the cell. By the forces that set off that motion, the phonons' mean energy is 68 meV, and so the Huang–Rhys factor is 24. That makes the band 0.79 eV wide at half its height in the cold, and 0.85 eV at 300 K. The two states' parabolas cross 0.44 eV up, which is the classical barrier to capture without light. Any error in HSE06's gap passes into these energies.", "At a charge of −3 at least one starting structure didn't settle, or rearranged the whole cell, and is left out.", "These further numbers aren't settled. Another state at a charge of −3 isn't counted, since the whole cell rearranged. If it is counted, then by r²SCAN's own states, at +1, 0, −1, −2 and −3, (−1/−3) lies 1.52 eV below the conduction-band bottom.", "The remaining notes are on the crystal's structure and ground state.", "The ground state's band edges weren't searched for again with spin–orbit coupling, so its gap with that may be too wide."], "on_the_method": {"known_error": "Twenty donors' levels were 0.15 eV from measured ones on average, but the seven deeper than 0.1 eV were 0.4 off and the worst 1.4; formation energies were 0.5 eV off for Schottky and Frenkel pairs, nearly all in halides, and a like calculation of neutral oxygen vacancies was 0.8 eV off."}}, "run_times": {"this_property": ["Our DFT code, r²SCAN single point (80 atoms, 12 k-points): 10 s on 16 vCPUs (AMD EPYC).", "Our DFT code, HSE06 single point with band energies (80 atoms, 4 k-points, bands at 2 k-points): 5.6 min on 32 vCPUs (Intel Xeon).", "Our DFT code, r²SCAN single point with band energies (80 atoms, 24 k-points, bands at 4 k-points): 55 s on 16 vCPUs (Intel Xeon).", "Our DFT code, r²SCAN DFPT Γ-point phonons, permittivity and Born charges with their ground state (80 atoms, 12 k-points, further k-points of its own for the field's response): 4.3 min on 16 vCPUs (AMD EPYC).", "pydefect, finite-size charge corrections, 24 runs: 2 to 3 s each on 4 vCPUs (AMD EPYC), summing to 66 s.", "Its runs, timed or not, include those on the perfect crystal, and any on an element, but not those behind its hull of competing phases."]}}